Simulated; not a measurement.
{"material": "amorphous SiO₂/largely crystalline HfO₂ with an oxide layer of 75% Nd and 25% Mo", "family": "dipole layers between amorphous silica and largely crystalline hafnia", "design": {"dopant": "Nd", "codopant": "Mo", "share": 25}, "added_cations_1e14_per_cm2": {"Mo": 1.81, "Nd": 5.44}, "method": "Learned potentials made this structure. NEP89 quenched the two films, and PET-MAD relaxed them, and then, with every mass set to 25 u, melted the middle of the stack at 5000 K, held it at 3200 K for 4.5 ps, cooled it to 1400 K in 9 ps and then to 100 K, and relaxed it. r²SCAN in our DFT code at 500 eV (PAW, Γ point, dipole correction) then relaxed it for up to 12 steps, towards 0.12 eV/Å. Atoms tagged 0 stayed where the potentials put them, and those tagged 2 moved as one body. The undoped stacks' and crystalline oxides' values were calculated beforehand in our DFT code, with the same PAW files. A threshold shift is the vacuum step of a blank, which is the same stack with a layer of HfO₂, less this stack's. The learned potential is poor for open 4f shells, so it melted La in place of Nd, and only the DFT relaxation tells the two apart. There Nd is trivalent, with its 4f electrons held in the core, so their levels are left out of the gap.", "check_against_measurements": "This method missed its check: for six elements, differences between mean shifts were 0.32 V off, where 0.25 was allowed and predicting no change gives 0.44. That supports a large change's direction, and not its size. The other quantities are unchecked. No measured shift was compared for Mo. No measured shift was compared for Nd.", "limits": "There is no silicon channel, gate metal or fixed charge, and the layer was put at the interface by hand. The potentials have no explicit long-range electrostatics. PET-MAD's energies favour large dipoles more than r²SCAN's do, so it probably exaggerates differences between layers. The slab's free faces can set its gap. The melt's height is fixed by an assumed volume for each oxide, which the added thickness mostly repeats.", "note": "This is one small glass. Its step scatters from glass to glass by 0.6 to 1.2 V, depending on the layer, so only the mean of many is a prediction. A state's shares are as our DFT code divides it among the atoms, and another division would give other shares.", "caution": "Some of these results are doubtful; see the notes after them.", "zero_of_the_shifts": "The blank only adds HfO₂ to HfO₂, which should shift nothing, yet its vacuum step lies 0.26 ± 0.05 V from that of the stack with no layer, for an unknown cause. So the zero of these shifts is unsure by about that much, and those from the blank were mostly more negative than the measured ones.", "threshold_shift_of_all_cells_V": {"mean": -0.444, "standard_error": 0.076, "cells": 126, "mean_from_the_stack_with_no_layer": -0.181}, "r2SCAN": {"vacuum_step_hafnia_less_silica_eV": -0.453, "slab_gap_eV": 2.595, "highest_filled_state_shares": {"O": 0.95, "Si": 0.03, "Hf": 0.0, "Nd": 0.02, "Mo": 0.0}, "lowest_empty_state_shares": {"O": 0.39, "Si": 0.0, "Hf": 0.03, "Nd": 0.02, "Mo": 0.57}, "threshold_shift_V": -0.962, "largest_force_left_eV_per_angstrom": 0.791, "dopants": {"Mo": {"effective_coordination_number": 4.11, "oxygen_bond_angstrom": 1.803, "share_of_its_oxygens_on_Si": 0.0, "share_of_its_oxygens_on_Hf": 0.62}, "Nd": {"effective_coordination_number": 5.36, "oxygen_bond_angstrom": 2.392, "share_of_its_oxygens_on_Si": 0.37, "share_of_its_oxygens_on_Hf": 0.53}}, "Si_O_Si_bridges": 41, "oxygens_on_one_Si": 13, "O_O_bonds": 0}, "structure_from_the_learned_potentials": {"cell_angstrom": [10.5, 10.5, 30.0], "elements": "O O O O O Si Si O Si Si Si O Si Si O O O Si O Si Si O O Si Si Si O O O O O Si O O O O O O O O Si O O O Si O O O O O O O O Si O O O Si Si O Si Si Si O Si O Si O O O O O Hf O O O Hf O Hf O O O O O O O Hf O O O Hf Hf O O O O Hf O O O O O O Hf Hf O Hf O Hf O O Hf O O Hf Hf O O Hf O Hf O Hf O Hf O Hf O O Hf O Hf O O Hf O O O O O O O Hf Hf O O Nd O O Mo O Nd Nd O O Mo O O O O Nd Nd O O O Nd O", "tags": "10101100000011110010110100110001001100111010000101011100101101001011011021122222121211221221222121211111111222211122211221121112221212122121121111111111111111111111111", "positions_angstrom": [[10.367, 5.495, 13.122], [6.463, 9.793, 5.354], [8.345, 6.763, 12.054], [7.145, 3.904, 5.734], [9.284, 4.11, 18.952], [9.589, 0.85, 9.226], [5.062, 9.721, 6.192], [4.737, 3.018, 6.278], [2.286, 0.317, 6.271], [1.471, 7.931, 7.54], [6.609, 5.971, 8.627], [3.157, 4.156, 8.008], [2.945, 1.732, 12.693], [9.914, 6.912, 12.573], [1.355, 8.099, 9.109], [3.701, 3.003, 13.28], [5.326, 6.929, 8.252], [5.747, 4.28, 6.469], [2.244, 5.84, 10.074], [3.699, 2.698, 7.467], [1.666, 7.325, 10.499], [3.553, 1.124, 11.26], [3.79, 0.089, 5.635], [6.92, 3.885, 13.804], [8.681, 3.822, 6.302], [6.807, 9.943, 8.621], [10.176, 10.29, 10.2], [5.619, 6.13, 17.034], [4.597, 8.189, 6.082], [6.177, 4.528, 8.02], [0.676, 4.201, 8.646], [4.207, 2.214, 10.262], [8.748, 3.639, 7.922], [8.982, 10.395, 5.414], [0.186, 7.227, 11.166], [6.748, 5.858, 10.21], [1.889, 9.407, 6.983], [8.011, 6.479, 7.906], [9.772, 2.334, 9.905], [7.786, 0.78, 9.228], [2.232, 4.429, 9.313], [4.516, 2.015, 8.686], [9.109, 1.339, 13.926], [9.978, 0.842, 7.631], [9.97, 1.032, 6.015], [5.452, 10.163, 7.731], [8.366, 7.775, 5.592], [1.357, 1.878, 12.394], [2.732, 6.909, 7.288], [2.475, 8.297, 11.462], [0.962, 0.732, 5.407], [7.608, 0.6, 12.016], [5.812, 2.069, 10.73], [2.37, 0.567, 15.197], [9.45, 2.54, 5.655], [2.49, 1.681, 7.145], [4.506, 7.58, 14.952], [7.912, 9.303, 5.932], [6.765, 0.774, 10.709], [6.225, 9.807, 10.132], [9.066, 6.73, 6.646], [7.908, 5.451, 11.254], [4.341, 6.862, 6.943], [4.889, 5.607, 6.038], [7.552, 0.972, 13.656], [9.337, 5.275, 5.964], [9.707, 3.8, 9.199], [10.095, 8.252, 13.487], [0.046, 7.358, 6.976], [3.047, 3.407, 10.348], [9.136, 4.76, 10.377], [7.828, 9.237, 7.566], [9.63, 9.328, 23.106], [1.356, 7.393, 18.879], [4.091, 4.272, 18.978], [0.242, 0.578, 22.827], [6.961, 7.577, 24.197], [5.81, 2.327, 24.637], [4.37, 2.326, 23.117], [3.002, 9.319, 24.579], [9.358, 9.237, 20.896], [0.558, 5.828, 24.642], [2.668, 2.106, 15.73], [5.81, 5.831, 24.637], [6.768, 4.421, 18.706], [4.057, 2.34, 20.971], [6.962, 4.078, 24.202], [3.0, 5.822, 24.59], [4.124, 9.238, 20.983], [0.243, 4.076, 22.83], [9.627, 2.328, 23.109], [2.727, 7.556, 20.489], [2.964, 0.576, 22.632], [5.49, 4.076, 22.821], [3.001, 2.318, 24.596], [3.979, 7.587, 18.884], [9.628, 5.828, 23.105], [2.838, 4.694, 16.319], [0.558, 2.325, 24.646], [0.094, 5.364, 16.982], [6.837, 9.338, 20.832], [4.068, 0.326, 18.932], [5.518, 2.91, 16.384], [5.486, 9.309, 19.264], [7.903, 4.073, 20.502], [9.284, 7.401, 18.962], [4.175, 3.552, 15.187], [5.491, 7.574, 22.811], [4.373, 5.824, 23.116], [2.968, 7.564, 22.631], [8.249, 2.331, 24.574], [0.151, 5.766, 19.343], [0.32, 2.466, 17.161], [6.79, 5.79, 20.826], [1.71, 7.573, 24.216], [1.708, 4.073, 24.222], [8.218, 4.077, 22.618], [1.6, 5.777, 20.774], [7.946, 7.551, 20.548], [8.218, 0.582, 22.617], [6.958, 0.578, 24.2], [9.372, 5.799, 20.966], [2.968, 0.552, 20.548], [8.249, 9.328, 24.567], [2.807, 4.03, 20.448], [6.822, 0.277, 18.786], [8.008, 0.538, 20.433], [2.965, 4.065, 22.638], [0.559, 9.325, 24.644], [4.375, 9.324, 23.108], [8.215, 4.096, 14.76], [1.71, 0.574, 24.218], [9.411, 2.388, 20.954], [0.246, 7.578, 22.822], [5.378, 5.868, 19.288], [5.81, 9.328, 24.63], [8.25, 5.831, 24.569], [1.374, 4.113, 18.87], [8.22, 7.575, 22.615], [1.647, 2.076, 20.275], [6.943, 2.311, 20.456], [5.488, 0.578, 22.815], [0.007, 2.416, 19.222], [10.492, 9.097, 19.076], [6.584, 2.286, 13.715], [0.724, 3.776, 14.871], [10.056, 3.258, 12.907], [7.585, 7.395, 15.611], [7.208, 10.223, 14.568], [5.845, 7.632, 16.051], [5.647, 4.708, 14.301], [5.423, 2.271, 18.536], [0.977, 9.861, 12.202], [3.124, 0.451, 13.701], [9.646, 0.55, 19.017], [1.153, 3.949, 16.51], [2.973, 10.005, 16.238], [6.58, 7.559, 19.034], [0.888, 0.07, 14.73], [0.317, 9.069, 17.121], [9.362, 9.631, 15.321], [2.495, 8.025, 16.808], [1.644, 9.486, 20.218], [7.476, 4.261, 12.273], [5.506, 9.011, 17.081], [7.943, 5.105, 16.761], [4.1, 5.898, 20.956]]}, "structure_after_r2SCAN": {"cell_angstrom": [10.5, 10.5, 30.0], "elements": "O O O O O Si Si O Si Si Si O Si Si O O O Si O Si Si O O Si Si Si O O O O O Si O O O O O O O O Si O O O Si O O O O O O O O Si O O O Si Si O Si Si Si O Si O Si O O O O O Hf O O O Hf O Hf O O O O O O O Hf O O O Hf Hf O O O O Hf O O O O O O Hf Hf O Hf O Hf O O Hf O O Hf Hf O O Hf O Hf O Hf O Hf O Hf O O Hf O Hf O O Hf O O O O O O O Hf Hf O O Nd O O Mo O Nd Nd O O Mo O O O O Nd Nd O O O Nd O", "tags": "10101100000011110010110100110001001100111010000101011100101101001011011021122222121211221221222121211111111222211122211221121112221212122121121111111111111111111111111", "positions_angstrom": [[10.521, 5.394, 13.099], [6.463, 9.793, 5.354], [8.312, 6.543, 12.168], [7.145, 3.904, 5.734], [9.515, 2.88, 18.85], [9.56, 0.801, 9.223], [5.062, 9.721, 6.192], [4.737, 3.018, 6.278], [2.286, 0.317, 6.271], [1.471, 7.931, 7.54], [6.609, 5.971, 8.627], [3.157, 4.156, 8.008], [2.966, 1.42, 12.627], [9.914, 6.747, 12.546], [1.355, 8.081, 9.108], [3.83, 2.534, 13.382], [5.326, 6.929, 8.252], [5.747, 4.28, 6.469], [2.211, 5.827, 10.097], [3.699, 2.698, 7.467], [1.55, 7.301, 10.519], [3.545, 0.986, 11.138], [3.79, 0.089, 5.635], [7.135, 3.556, 13.8], [8.681, 3.822, 6.302], [6.807, 9.943, 8.621], [10.148, 10.232, 10.175], [5.617, 4.845, 16.877], [4.597, 8.189, 6.082], [6.177, 4.528, 8.02], [0.676, 4.201, 8.646], [4.209, 2.157, 10.263], [8.748, 3.639, 7.922], [8.982, 10.395, 5.414], [0.029, 7.089, 11.06], [6.768, 5.784, 10.209], [1.889, 9.407, 6.983], [8.011, 6.479, 7.906], [9.794, 2.284, 9.879], [7.766, 0.706, 9.302], [2.243, 4.422, 9.327], [4.516, 2.015, 8.686], [9.318, 1.083, 13.276], [9.978, 0.842, 7.631], [9.97, 1.032, 6.015], [5.452, 10.163, 7.731], [8.366, 7.775, 5.592], [1.409, 1.717, 12.331], [2.732, 6.909, 7.288], [2.244, 8.259, 11.564], [0.962, 0.732, 5.407], [7.328, 0.04, 12.115], [5.81, 1.931, 10.772], [2.454, -0.071, 15.061], [9.45, 2.54, 5.655], [2.49, 1.681, 7.145], [4.26, 6.425, 14.868], [7.912, 9.303, 5.932], [6.654, 0.559, 10.799], [6.137, 9.675, 10.063], [9.066, 6.73, 6.646], [7.89, 5.296, 11.269], [4.341, 6.862, 6.943], [4.889, 5.607, 6.038], [7.803, 0.67, 13.591], [9.337, 5.275, 5.964], [9.721, 3.757, 9.189], [10.022, 8.085, 13.461], [0.046, 7.358, 6.976], [3.074, 3.387, 10.359], [9.14, 4.67, 10.385], [7.828, 9.237, 7.566], [9.819, 8.046, 22.918], [1.542, 6.185, 18.738], [4.343, 2.939, 18.831], [0.432, -0.704, 22.638], [7.151, 6.296, 24.009], [5.999, 1.046, 24.448], [4.56, 1.044, 22.928], [3.191, 8.038, 24.391], [9.559, 7.965, 20.697], [0.747, 4.547, 24.454], [2.788, 1.404, 15.744], [6.0, 4.55, 24.448], [7.018, 3.233, 18.476], [4.271, 1.052, 20.787], [7.151, 2.797, 24.014], [3.19, 4.541, 24.402], [4.337, 7.99, 20.792], [0.433, 2.795, 22.642], [9.816, 1.047, 22.921], [2.926, 6.296, 20.322], [3.154, -0.705, 22.443], [5.68, 2.794, 22.632], [3.191, 1.037, 24.407], [4.197, 6.332, 18.766], [9.818, 4.547, 22.917], [2.926, 3.833, 16.409], [0.748, 1.044, 24.458], [0.211, 4.254, 16.975], [7.04, 8.052, 20.608], [4.28, -0.94, 18.698], [5.605, 1.791, 16.209], [5.687, 8.025, 19.055], [8.094, 2.815, 20.306], [9.451, 6.128, 18.724], [4.392, 2.906, 15.292], [5.681, 6.293, 22.623], [4.562, 4.542, 22.928], [3.157, 6.282, 22.442], [8.438, 1.05, 24.386], [0.39, 4.52, 19.21], [0.393, 1.388, 16.954], [6.97, 4.535, 20.645], [1.899, 6.292, 24.027], [1.898, 2.791, 24.034], [8.407, 2.796, 22.429], [1.827, 4.513, 20.625], [8.135, 6.273, 20.365], [8.407, -0.7, 22.429], [7.148, -0.703, 24.012], [9.562, 4.583, 20.794], [3.2, -0.698, 20.354], [8.438, 8.047, 24.379], [3.02, 2.74, 20.267], [7.018, -1.005, 18.549], [8.205, -0.714, 20.214], [3.155, 2.784, 22.45], [0.748, 8.044, 24.455], [4.564, 8.043, 22.92], [8.462, 3.72, 14.704], [1.9, -0.708, 24.03], [9.594, 1.083, 20.755], [0.435, 6.297, 22.633], [5.548, 4.583, 19.108], [6.0, 8.046, 24.441], [8.439, 4.55, 24.381], [1.581, 2.866, 18.713], [8.409, 6.294, 22.426], [1.859, 0.794, 20.03], [7.138, 1.053, 20.177], [5.678, -0.704, 22.626], [0.2, 1.179, 19.002], [10.697, 7.84, 18.916], [6.82, 1.975, 13.662], [0.854, 3.047, 14.772], [10.193, 3.18, 12.827], [7.526, 6.44, 15.52], [7.693, 10.131, 14.788], [5.748, 6.277, 15.782], [5.822, 4.262, 14.417], [5.66, 1.024, 18.284], [0.712, 9.837, 12.27], [3.006, 0.013, 13.477], [9.809, -0.695, 18.786], [1.328, 2.894, 16.404], [3.121, 9.223, 15.871], [6.824, 6.254, 18.765], [0.874, -0.324, 14.739], [0.579, 8.018, 16.979], [9.583, 9.076, 15.495], [2.806, 7.263, 16.74], [1.855, 8.266, 20.016], [7.513, 4.055, 12.252], [5.413, 7.619, 16.912], [8.29, 4.476, 16.885], [4.298, 4.614, 20.773]]}, "notes_on_the_results": {"known_limit": "Where our DFT code holds a lanthanide's 4f shell in the core, it uses pslibrary's PAW files with an added f projector. That projector was set by agreement with VASP, so a repeat in VASP isn't wholly independent. "}, "run_times": ["melt and quench of 2 cells with the learned potential PET-MAD, 64 runs (167 atoms): 3,159 to 6,174 s each on 4 vCPUs (AMD EPYC).", "r²SCAN relaxation in our DFT code, 128 runs (167 atoms): 173 to 892 s each on 16 vCPUs (AMD EPYC, Intel Xeon).", "HSE06 single point in our DFT code, 4 runs (167 atoms): 528 to 905 s each on 16 vCPUs (AMD EPYC)."]}